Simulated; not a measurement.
{"material": "amorphous Nd₀.₈Ti₀.₂O₁.₆ on Si", "family": "amorphous insulators on silicon, germanium and other cubic channels", "design": {"channel": "Si", "host": "Nd", "guest": "Ti", "share": 0.2, "nitrogen": 0}, "what": "one periodic stack of amorphous Nd₀.₈Ti₀.₂O₁.₆ and Si(001), with two interfaces", "formula": "Nd32Ti8O80Si88", "method": "A stack is periodic, with two abrupt interfaces on Si(001), and has no native oxide, interlayer, hydrogen or fixed charge. The insulator has just enough extra anions to take the electrons of the faces' cut bonds. The insulator was melted and quenched between the faces by the learned potential PET-MAD, with every mass set to 25 u, under restraints that keep the channel whole, its back bonds free of anions, the anions apart and the film unpolarised. Then r²SCAN relaxed it for up to about eight steps at one k-point, with the channel's inner planes held, and lined up the two sides by the potentials at their atoms. The insulator's edges are medians over 6 cells of the glass alone, which PET-MAD quenched and r²SCAN relaxed. They are from PBE0 with 1/ε∞ of exact exchange, in one snapshot of PET-MAD's zero-point and 300 K vibrations. The channel's edges are HSE06's at r²SCAN's lattice, with the valence edge raised as spin–orbit coupling raises r²SCAN's. The code is our DFT code, but for the channel's lattice and spin–orbit shift and the glass's ε∞, which are VASP's.", "check_against_measurements": {"summary": "This method failed its check, against internal photoemission from one group on 12 channels and photoemission from seven groups on silicon. Between channels, a change in the insulator's conduction edge over the channel's valence edge was 0.68 eV off (root mean square), where 0.5 was allowed and predicting no change gives 0.70. A change of insulator was 0.69 eV off for electrons, against 0.64, and 0.87 for holes, against 0.92. Without silica, both were about twice as far off as predicting no change. Against internal photoemission, the conduction edges of insulators other than silica lay 0.5 eV too low on silicon, on average, and 0.5 eV too high on germanium. Barriers for holes were 0.7 eV too high on average, and Al₂O₃'s and HfO₂'s on silicon 0.9 to 2.3 eV too high. Nine of the alloy channels weren't compared, SiGe among them. The channel's gap, which the barrier for electrons subtracts, is unchecked, as are the density, the permittivity and the bonds.", "properties": {}}, "known_limit": "Where our DFT code holds a lanthanide's 4f shell in the core, it uses pslibrary's PAW files with an added f projector. That projector was set by agreement with VASP, so a repeat in VASP isn't wholly independent.", "caveats": ["The potential feels no long-range field, and it sets where the ions near the interface end up, and so the interface's dipole. Melting eight pairs again in r²SCAN moved their mean barriers by up to 0.7 eV, and the standard errors leave that out.", "A stack has a gap if r²SCAN gives it over 0.3 eV at its one k-point. The others are averaged in, and the mean is unsound if they are the majority.", "The learned potential treated Nd as La. DFT has Nd with its 4f shell in the core, so the edges leave out any 4f levels.", "By our own rule, a cell is partly crystallised if its cations' strongest Bragg peak is over half a perfect crystal's. Glassy ones have 0.15 to 0.4 of it, and some lie between.", "The hybrid's gaps of these glasses can miss those of real films by about 2 eV either way. Silica's is 9.9 eV against a measured 8.9 (Afanas'ev and Stesmans, 2000)."], "this_stack": {"electron_barrier_ev": 1.765, "hole_barrier_ev": 2.278, "r2scan_gap_at_one_k_point_ev": 1.149}, "mean_of_all_stacks": {"electron_barrier_ev": 1.681, "hole_barrier_ev": 2.363, "percent_with_a_gap": 100.0}, "partly_crystallised": false, "strongest_bragg_peak_of_the_cations": 0.243, "mean_atom_of_the_channel_faces": {"bonds_to_insulator_anions": 2.062, "bonds_to_insulator_cations": 0.0, "bonds_along_the_face": 0.0, "share_with_under_four_bonds": 0.0}, "largest_force_left_ev_angstrom": 0.539, "quench_ps": 14.1, "structure_from_learned_potential": {"lattice_angstrom": [[10.88, 0.0, 0.0], [0.0, 10.88, 0.0], [0.0, 0.0, 31.907]], "sites_fractional": [["Si", 0.974, 0.9772, 0.4302], ["Si", 0.2731, 0.2633, 0.4294], ["Si", 0.0227, 0.5194, 0.428], ["Si", 0.2395, 0.7166, 0.4245], ["Si", 0.5246, 0.0169, 0.4313], ["Si", 0.7342, 0.2252, 0.427], ["Si", 0.4804, 0.4765, 0.4249], ["Si", 0.7714, 0.7653, 0.4288], ["Si", 0.126, 0.3693, 0.387], ["Si", 0.3803, 0.1217, 0.3865], ["Si", 0.1246, 0.8708, 0.3873], ["Si", 0.3754, 0.6146, 0.3807], ["Si", 0.6264, 0.3688, 0.3846], ["Si", 0.8736, 0.1172, 0.3846], ["Si", 0.6271, 0.8735, 0.3867], ["Si", 0.8793, 0.6257, 0.3851], ["Si", 0.9988, 0.2478, 0.343], ["Si", 0.2499, 0.9985, 0.3435], ["Si", 0.0011, 0.7507, 0.3415], ["Si", 0.245, 0.4929, 0.3404], ["Si", 0.4993, 0.2478, 0.3413], ["Si", 0.7474, 0.9971, 0.3412], ["Si", 0.501, 0.7505, 0.3422], ["Si", 0.7508, 0.4998, 0.3426], ["Si", 0.125, 0.125, 0.2984], ["Si", 0.375, 0.375, 0.2984], ["Si", 0.125, 0.625, 0.2984], ["Si", 0.375, 0.875, 0.2984], ["Si", 0.625, 0.125, 0.2984], ["Si", 0.875, 0.375, 0.2984], ["Si", 0.625, 0.625, 0.2984], ["Si", 0.875, 0.875, 0.2984], ["Si", 0.0, 0.0, 0.2557], ["Si", 0.25, 0.25, 0.2557], ["Si", 0.0, 0.5, 0.2557], ["Si", 0.25, 0.75, 0.2557], ["Si", 0.5, 0.0, 0.2557], ["Si", 0.75, 0.25, 0.2557], ["Si", 0.5, 0.5, 0.2557], ["Si", 0.75, 0.75, 0.2557], ["Si", 0.125, 0.375, 0.2131], ["Si", 0.375, 0.125, 0.2131], ["Si", 0.125, 0.875, 0.2131], ["Si", 0.375, 0.625, 0.2131], ["Si", 0.625, 0.375, 0.2131], ["Si", 0.875, 0.125, 0.2131], ["Si", 0.625, 0.875, 0.2131], ["Si", 0.875, 0.625, 0.2131], ["Si", 0.0, 0.25, 0.1705], ["Si", 0.25, 0.0, 0.1705], ["Si", 0.0, 0.75, 0.1705], ["Si", 0.25, 0.5, 0.1705], ["Si", 0.5, 0.25, 0.1705], ["Si", 0.75, 0.0, 0.1705], ["Si", 0.5, 0.75, 0.1705], ["Si", 0.75, 0.5, 0.1705], ["Si", 0.125, 0.125, 0.1279], ["Si", 0.375, 0.375, 0.1279], ["Si", 0.125, 0.625, 0.1279], ["Si", 0.375, 0.875, 0.1279], ["Si", 0.625, 0.125, 0.1279], ["Si", 0.875, 0.375, 0.1279], ["Si", 0.625, 0.625, 0.1279], ["Si", 0.875, 0.875, 0.1279], ["Si", 0.001, 0.998, 0.0862], ["Si", 0.2585, 0.245, 0.0863], ["Si", 0.9974, 0.5051, 0.0832], ["Si", 0.2465, 0.7552, 0.0846], ["Si", 0.5025, 0.0005, 0.0834], ["Si", 0.7462, 0.2545, 0.085], ["Si", 0.4942, 0.507, 0.0853], ["Si", 0.7564, 0.7475, 0.084], ["Si", 0.1326, 0.3739, 0.0474], ["Si", 0.3837, 0.1294, 0.0392], ["Si", 0.11, 0.8655, 0.0428], ["Si", 0.3736, 0.6354, 0.0398], ["Si", 0.6201, 0.3848, 0.0437], ["Si", 0.8772, 0.1295, 0.0449], ["Si", 0.6368, 0.8777, 0.0421], ["Si", 0.8813, 0.6337, 0.0354], ["Si", 0.0288, 0.231, 0.0065], ["Si", 0.2229, 0.014, 0.0081], ["Si", 0.9375, 0.761, 0.9747], ["Si", 0.262, 0.4801, 0.0023], ["Si", 0.487, 0.2862, 0.9959], ["Si", 0.7774, 0.9933, 0.0003], ["Si", 0.5279, 0.743, 0.9986], ["Si", 0.7253, 0.5233, 0.9995], ["Nd", 0.7635, 0.8785, 0.7035], ["Nd", 0.031, 0.0931, 0.6581], ["O", 0.4366, 0.3796, 0.8413], ["O", 0.3074, 0.7324, 0.657], ["O", 0.3754, 0.3741, 0.4416], ["O", 0.9895, 0.2926, 0.962], ["O", 0.314, 0.8967, 0.8869], ["O", 0.8746, 0.1677, 0.5583], ["O", 0.1321, 0.127, 0.9894], ["O", 0.8699, 0.5928, 0.5483], ["O", 0.5612, 0.0684, 0.5815], ["Nd", 0.273, 0.7214, 0.9406], ["O", 0.5573, 0.8063, 0.8487], ["Nd", 0.2457, 0.0301, 0.7495], ["O", 0.8633, 0.9303, 0.8719], ["O", 0.4658, 0.5895, 0.7819], ["Nd", 0.7888, 0.238, 0.7378], ["O", 0.8729, 0.8706, 0.4438], ["O", 0.841, 0.7062, 0.9396], ["O", 0.5997, 0.1959, 0.7818], ["O", 0.3929, 0.5986, 0.8989], ["O", 0.2393, 0.0521, 0.6549], ["Nd", 0.0784, 0.6144, 0.5288], ["O", 0.8713, 0.7696, 0.772], ["O", 0.0883, 0.1611, 0.8787], ["Nd", 0.3866, 0.7306, 0.7261], ["O", 0.7076, 0.4528, 0.788], ["Nd", 0.878, 0.5542, 0.7419], ["Ti", 0.5802, 0.9087, 0.5919], ["O", 0.2427, 0.396, 0.7719], ["Ti", 0.3999, 0.9992, 0.9243], ["Ti", 0.6348, 0.5554, 0.6833], ["Nd", 0.0782, 0.9528, 0.8847], ["O", 0.8724, 0.6803, 0.6753], ["O", 0.16, 0.411, 0.5452], ["Nd", 0.0959, 0.698, 0.6707], ["O", 0.9036, 0.372, 0.8789], ["O", 0.647, 0.0861, 0.705], ["Nd", 0.5163, 0.1889, 0.8523], ["Ti", 0.4102, 0.8818, 0.8371], ["O", 0.6718, 0.8328, 0.5524], ["O", 0.2064, 0.4308, 0.6728], ["O", 0.8667, 0.2007, 0.8044], ["O", 0.1015, 0.2675, 0.614], ["O", 0.322, 0.7818, 0.8049], ["O", 0.7252, 0.0472, 0.9564], ["Nd", 0.0858, 0.7463, 0.7903], ["O", 0.6079, 0.3462, 0.5319], ["O", 0.0921, 0.5798, 0.7347], ["O", 0.9024, 0.0503, 0.7189], ["O", 0.8876, 0.901, 0.9837], ["Ti", 0.1433, 0.3913, 0.7249], ["O", 0.4164, 0.5844, 0.543], ["Nd", 0.7517, 0.4866, 0.4976], ["O", 0.1604, 0.2164, 0.7112], ["Ti", 0.1725, 0.416, 0.6043], ["Ti", 0.7785, 0.4403, 0.8405], ["O", 0.119, 0.5811, 0.6048], ["O", 0.4111, 0.1811, 0.7292], ["O", 0.6126, 0.622, 0.9825], ["Nd", 0.5075, 0.7419, 0.5036], ["O", 0.316, 0.765, 0.4645], ["O", 0.2021, 0.0639, 0.5513], ["O", 0.342, 0.391, 0.6022], ["Nd", 0.7956, 0.2532, 0.93], ["O", 0.64, 0.687, 0.7208], ["O", 0.2378, 0.209, 0.4749], ["O", 0.1826, 0.8312, 0.7312], ["O", 0.4368, 0.8211, 0.5818], ["O", 0.5426, 0.0077, 0.8957], ["O", 0.7573, 0.4523, 0.956], ["O", 0.0318, 0.0391, 0.4717], ["O", 0.5293, 0.5275, 0.4697], ["O", 0.6788, 0.8676, 0.637], ["O", 0.5589, 0.2766, 0.9514], ["O", 0.1329, 0.6197, 0.4433], ["Nd", 0.3352, 0.2295, 0.6621], ["O", 0.0345, 0.8885, 0.6358], ["Nd", 0.56, 0.4815, 0.9119], ["O", 0.6738, 0.3293, 0.8733], ["O", 0.729, 0.4292, 0.7016], ["Nd", 0.858, 0.9882, 0.801], ["Nd", 0.3046, 0.5518, 0.8356], ["O", 0.9796, 0.3606, 0.7422], ["Nd", 0.4043, 0.3869, 0.5244], ["O", 0.277, 0.9494, 0.9654], ["Nd", 0.1877, 0.2918, 0.9235], ["Nd", 0.4795, 0.3825, 0.7628], ["Nd", 0.4178, 0.6043, 0.6147], ["Nd", 0.6505, 0.6924, 0.7975], ["O", 0.9295, 0.5228, 0.8194], ["O", 0.7899, 0.281, 0.4699], ["O", 0.4774, 0.5096, 0.6909], ["Nd", 0.6997, 0.8563, 0.9097], ["O", 0.631, 0.1214, 0.4452], ["O", 0.4883, 0.8141, 0.9552], ["O", 0.7103, 0.699, 0.469], ["O", 0.1541, 0.4305, 0.8717], ["O", 0.0619, 0.7694, 0.9459], ["Ti", 0.5449, 0.0585, 0.7469], ["Nd", 0.6938, 0.1494, 0.5298], ["Nd", 0.2341, 0.9669, 0.4891], ["O", 0.0764, 0.954, 0.8109], ["O", 0.7146, 0.5774, 0.8652], ["Nd", 0.8075, 0.7134, 0.603], ["O", 0.1291, 0.7013, 0.8639], ["O", 0.9651, 0.4838, 0.4731], ["Nd", 0.2324, 0.902, 0.5985], ["O", 0.3503, 0.1468, 0.9105], ["O", 0.161, 0.8085, 0.5364], ["O", 0.4308, 0.9333, 0.7307], ["O", 0.4716, 0.964, 0.4753], ["O", 0.4061, 0.0303, 0.811], ["Nd", 0.0416, 0.3071, 0.8224], ["O", 0.6595, 0.932, 0.7707], ["Nd", 0.989, 0.5739, 0.8955], ["O", 0.1877, 0.5226, 0.9603], ["O", 0.3676, 0.3803, 0.983], ["O", 0.6357, 0.5979, 0.6276], ["Nd", 0.0571, 0.2106, 0.532]]}, "structure_after_r2scan": {"lattice_angstrom": [[10.88, 0.0, 0.0], [0.0, 10.88, 0.0], [0.0, 0.0, 31.907]], "sites_fractional": [["Si", 0.9763, 0.9762, 0.4307], ["Si", 0.2721, 0.2622, 0.4316], ["Si", 0.0182, 0.5239, 0.427], ["Si", 0.2355, 0.7182, 0.4249], ["Si", 0.5229, 0.0173, 0.432], ["Si", 0.7327, 0.2235, 0.4293], ["Si", 0.4786, 0.4744, 0.4254], ["Si", 0.7712, 0.7674, 0.4275], ["Si", 0.1251, 0.3697, 0.3886], ["Si", 0.3801, 0.1239, 0.3874], ["Si", 0.1246, 0.8723, 0.387], ["Si", 0.3739, 0.6152, 0.3818], ["Si", 0.6265, 0.3677, 0.3857], ["Si", 0.8736, 0.1181, 0.3862], ["Si", 0.6262, 0.8762, 0.3866], ["Si", 0.8781, 0.6283, 0.3835], ["Si", 0.9989, 0.2481, 0.3435], ["Si", 0.2508, 0.9997, 0.3435], ["Si", 0.0022, 0.7523, 0.3408], ["Si", 0.2447, 0.4924, 0.3409], ["Si", 0.4993, 0.248, 0.3415], ["Si", 0.7485, 0.9987, 0.3414], ["Si", 0.5006, 0.7503, 0.3424], ["Si", 0.7499, 0.499, 0.3424], ["Si", 0.125, 0.125, 0.2984], ["Si", 0.375, 0.375, 0.2984], ["Si", 0.125, 0.625, 0.2984], ["Si", 0.375, 0.875, 0.2984], ["Si", 0.625, 0.125, 0.2984], ["Si", 0.875, 0.375, 0.2984], ["Si", 0.625, 0.625, 0.2984], ["Si", 0.875, 0.875, 0.2984], ["Si", 0.0, 0.0, 0.2557], ["Si", 0.25, 0.25, 0.2557], ["Si", 0.0, 0.5, 0.2557], ["Si", 0.25, 0.75, 0.2557], ["Si", 0.5, 0.0, 0.2557], ["Si", 0.75, 0.25, 0.2557], ["Si", 0.5, 0.5, 0.2557], ["Si", 0.75, 0.75, 0.2557], ["Si", 0.125, 0.375, 0.2131], ["Si", 0.375, 0.125, 0.2131], ["Si", 0.125, 0.875, 0.2131], ["Si", 0.375, 0.625, 0.2131], ["Si", 0.625, 0.375, 0.2131], ["Si", 0.875, 0.125, 0.2131], ["Si", 0.625, 0.875, 0.2131], ["Si", 0.875, 0.625, 0.2131], ["Si", 0.0, 0.25, 0.1705], ["Si", 0.25, 0.0, 0.1705], ["Si", 0.0, 0.75, 0.1705], ["Si", 0.25, 0.5, 0.1705], ["Si", 0.5, 0.25, 0.1705], ["Si", 0.75, 0.0, 0.1705], ["Si", 0.5, 0.75, 0.1705], ["Si", 0.75, 0.5, 0.1705], ["Si", 0.125, 0.125, 0.1279], ["Si", 0.375, 0.375, 0.1279], ["Si", 0.125, 0.625, 0.1279], ["Si", 0.375, 0.875, 0.1279], ["Si", 0.625, 0.125, 0.1279], ["Si", 0.875, 0.375, 0.1279], ["Si", 0.625, 0.625, 0.1279], ["Si", 0.875, 0.875, 0.1279], ["Si", 0.0032, 0.9942, 0.0853], ["Si", 0.254, 0.2482, 0.0857], ["Si", 0.9977, 0.5055, 0.0816], ["Si", 0.2462, 0.7571, 0.085], ["Si", 0.5015, 0.001, 0.0823], ["Si", 0.7486, 0.2505, 0.0855], ["Si", 0.4958, 0.5048, 0.0856], ["Si", 0.755, 0.7491, 0.0822], ["Si", 0.1255, 0.3695, 0.0438], ["Si", 0.3792, 0.1324, 0.039], ["Si", 0.1121, 0.8612, 0.0403], ["Si", 0.3684, 0.6312, 0.0417], ["Si", 0.6217, 0.3778, 0.045], ["Si", 0.873, 0.1215, 0.0444], ["Si", 0.6306, 0.8754, 0.0387], ["Si", 0.8818, 0.6355, 0.0328], ["Si", 0.0198, 0.2206, 0.0035], ["Si", 0.2246, 0.0151, 0.0071], ["Si", 0.9225, 0.7596, 0.9687], ["Si", 0.2596, 0.4814, 0.0011], ["Si", 0.4833, 0.289, 0.9972], ["Si", 0.7731, 0.9908, 0.9964], ["Si", 0.5208, 0.7278, 0.9983], ["Si", 0.7269, 0.5138, 0.001], ["Nd", 0.7289, 0.8798, 0.7009], ["Nd", 0.9879, 0.0846, 0.6468], ["O", 0.3907, 0.3678, 0.8245], ["O", 0.2706, 0.7324, 0.6533], ["O", 0.3747, 0.3734, 0.4446], ["O", 0.9661, 0.273, 0.9589], ["O", 0.2755, 0.9076, 0.8822], ["O", 0.8811, 0.1548, 0.5661], ["O", 0.1288, 0.1221, 0.9859], ["O", 0.8559, 0.5969, 0.5473], ["O", 0.5599, 0.0636, 0.5712], ["Nd", 0.2607, 0.7219, 0.9363], ["O", 0.5208, 0.8197, 0.845], ["Nd", 0.2053, 0.0283, 0.7362], ["O", 0.8278, 0.9241, 0.8656], ["O", 0.4247, 0.5945, 0.7767], ["Nd", 0.7565, 0.229, 0.7323], ["O", 0.8739, 0.8698, 0.444], ["O", 0.8153, 0.7174, 0.9351], ["O", 0.5674, 0.204, 0.7751], ["O", 0.3683, 0.5894, 0.8929], ["O", 0.1929, 0.046, 0.6586], ["Nd", 0.0594, 0.6175, 0.5273], ["O", 0.832, 0.7688, 0.7672], ["O", 0.0514, 0.1613, 0.8715], ["Nd", 0.3492, 0.7333, 0.7218], ["O", 0.6607, 0.4727, 0.7876], ["Nd", 0.8314, 0.5561, 0.7397], ["Ti", 0.5605, 0.9078, 0.5877], ["O", 0.1877, 0.405, 0.7698], ["Ti", 0.3611, 0.0228, 0.9167], ["Ti", 0.5993, 0.5607, 0.6804], ["Nd", 0.0417, 0.947, 0.8739], ["O", 0.836, 0.6737, 0.6727], ["O", 0.1412, 0.4105, 0.5411], ["Nd", 0.0618, 0.6897, 0.6674], ["O", 0.8607, 0.3741, 0.874], ["O", 0.6116, 0.0835, 0.6999], ["Nd", 0.4841, 0.1986, 0.8445], ["Ti", 0.3705, 0.8868, 0.8314], ["O", 0.6424, 0.809, 0.551], ["O", 0.1663, 0.4349, 0.6718], ["O", 0.8299, 0.1895, 0.7978], ["O", 0.0925, 0.2657, 0.6108], ["O", 0.2854, 0.7827, 0.7994], ["O", 0.7208, 0.043, 0.9518], ["Nd", 0.0471, 0.7471, 0.7826], ["O", 0.6086, 0.3551, 0.5338], ["O", 0.0405, 0.5822, 0.7304], ["O", 0.8671, 0.0521, 0.7066], ["O", 0.8868, 0.9009, 0.9817], ["Ti", 0.0948, 0.3953, 0.7231], ["O", 0.4061, 0.5925, 0.5404], ["Nd", 0.7475, 0.4925, 0.4964], ["O", 0.1142, 0.2217, 0.7097], ["Ti", 0.1533, 0.4198, 0.5983], ["Ti", 0.7307, 0.4534, 0.8397], ["O", 0.1019, 0.5832, 0.6009], ["O", 0.3747, 0.1864, 0.7225], ["O", 0.607, 0.6045, 0.9865], ["Nd", 0.504, 0.738, 0.4984], ["O", 0.3089, 0.767, 0.4655], ["O", 0.1947, 0.0608, 0.5547], ["O", 0.3226, 0.4003, 0.6005], ["Nd", 0.7649, 0.2574, 0.9277], ["O", 0.6075, 0.6903, 0.7185], ["O", 0.2371, 0.2054, 0.477], ["O", 0.1478, 0.8228, 0.7241], ["O", 0.4093, 0.8322, 0.5849], ["O", 0.5121, 0.0219, 0.8958], ["O", 0.7535, 0.4521, 0.9551], ["O", 0.0367, 0.0348, 0.4728], ["O", 0.53, 0.5274, 0.47], ["O", 0.6603, 0.8751, 0.6331], ["O", 0.5546, 0.2795, 0.9523], ["O", 0.1277, 0.6227, 0.4437], ["Nd", 0.2736, 0.2419, 0.6604], ["O", 0.0001, 0.8748, 0.6304], ["Nd", 0.5418, 0.4968, 0.9186], ["O", 0.6264, 0.3444, 0.8728], ["O", 0.6771, 0.4256, 0.7026], ["Nd", 0.8184, 0.9809, 0.7977], ["Nd", 0.2739, 0.5462, 0.8312], ["O", 0.93, 0.3636, 0.7404], ["Nd", 0.4071, 0.3971, 0.5244], ["O", 0.2927, 0.9518, 0.9652], ["Nd", 0.1444, 0.2921, 0.9163], ["Nd", 0.4526, 0.388, 0.7561], ["Nd", 0.3915, 0.6144, 0.6114], ["Nd", 0.6047, 0.6961, 0.7946], ["O", 0.8867, 0.5278, 0.816], ["O", 0.7897, 0.2804, 0.4723], ["O", 0.4391, 0.5275, 0.6861], ["Nd", 0.6646, 0.8621, 0.9065], ["O", 0.63, 0.1199, 0.4483], ["O", 0.483, 0.7693, 0.9504], ["O", 0.7062, 0.6978, 0.4667], ["O", 0.1124, 0.4379, 0.8679], ["O", 0.0451, 0.7612, 0.9383], ["Ti", 0.5058, 0.0634, 0.7409], ["Nd", 0.7006, 0.1673, 0.533], ["Nd", 0.2329, 0.9608, 0.4929], ["O", 0.0341, 0.9524, 0.8024], ["O", 0.676, 0.5922, 0.8655], ["Nd", 0.7796, 0.7126, 0.6019], ["O", 0.0876, 0.7067, 0.8527], ["O", 0.953, 0.4934, 0.4715], ["Nd", 0.2044, 0.8942, 0.5997], ["O", 0.3173, 0.172, 0.9012], ["O", 0.148, 0.807, 0.5363], ["O", 0.3957, 0.9352, 0.7246], ["O", 0.4636, 0.9577, 0.4741], ["O", 0.3759, 0.035, 0.8058], ["Nd", 0.992, 0.3142, 0.8184], ["O", 0.6262, 0.9347, 0.7657], ["Nd", 0.9524, 0.5836, 0.8864], ["O", 0.1896, 0.5287, 0.9591], ["O", 0.374, 0.3916, 0.9827], ["O", 0.6048, 0.6028, 0.6247], ["Nd", 0.0595, 0.202, 0.5323]]}, "definitions": "The barrier for holes is the channel's valence edge less the insulator's, and that for electrons is the insulator's conduction edge less the channel's. By our own rule, the glass's valence edge passes over one filled level for every 20 anions, which in oxides usually puts it 0.2 to 0.7 eV under the highest, and with nitrogen can put it further. Its conduction edge passes over up to as many empty levels that are spread over fewer than ten atoms.", "run_times": ["r²SCAN and HSE06 on the channel's crystal in our DFT code (8 atoms): 26 s on 16 vCPUs (Intel Xeon).", "melt, quench and vibrations of the glass with PET-MAD, 6 runs (91 atoms): 1,977 to 2,054 s each on 4 vCPUs (AMD EPYC).", "r²SCAN relaxation of the glass in our DFT code, 6 runs (91 atoms): 174 to 1,170 s each on 16 vCPUs (AMD EPYC, Intel Xeon).", "levels of the glass in our DFT code, once with HSE06 and twice with dielectric-dependent PBE0, 6 runs (91 atoms): 289 to 610 s each on 16 vCPUs (AMD EPYC, Intel Xeon).", "melt and quench of the insulator on the channel with PET-MAD, 10 runs (208 atoms): 510 to 1,373 s each on 16 vCPUs (AMD EPYC, Intel Xeon).", "r²SCAN relaxation of the stack in our DFT code, 10 runs (208 atoms): 212 to 313 s each on 16 vCPUs (AMD EPYC, Intel Xeon)."]}